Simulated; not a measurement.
{"formula": "CuZn2F8", "space_group": "P-1", "property": "electric field gradients and quadrupole couplings", "method": {"name": "r²SCAN+rVV10", "program": "dft", "known_error": "In our tests on 74 crystals, none a known magnet or with a U, 83 quadrupole couplings lay typically 10% from the measured ones, but small ones can be far off, and in four salts with nearly degenerate d orbitals Fe's Mössbauer splittings were mostly 1.6 to 3 times too large."}, "notes": ["The gradients are for atoms at rest. Vzz is the tensor's principal value of largest size. A coupling is the size of eQVzz/h, for the isotope's tabulated quadrupole moment Q (Stone, IAEA, INDC(NDS)-0833, 2021). A site's number counts its element's sites in the structure's order.", "The gradients are those of the magnetic state, whose order, uneven filling of the orbitals or slight distortion can give a site a gradient or an asymmetry that the structure's symmetry forbids. Where it makes a site's atoms differ, the largest is given. An NQR line leaves out the hyperfine field of that order, which would split it.", "The remaining notes are on the crystal's structure and ground state.", "Without a U, the gap in r²SCAN+rVV10 of a compound with moments on an open d shell can be several times too narrow.", "r²SCAN+rVV10 can choose the wrong magnetic order, or give one to a crystal that really has none."], "caution": "Some of these results are doubtful; see the notes after them.", "values": {"sites": {"Cu": {"Vzz_1e21_V_per_m2": -7.59, "asymmetry": 0.89, "Vzz_axis": "at 89° to its shortest bond (to F)", "isotope": "63Cu", "quadrupole_coupling_size_MHz": 40.4, "highest_NQR_line_MHz": 22.7}, "Zn": {"Vzz_1e21_V_per_m2": -3.74, "asymmetry": 0.69, "isotope": "67Zn", "quadrupole_coupling_size_MHz": 11.0, "highest_NQR_line_MHz": 3.08}, "F1": {"Vzz_1e21_V_per_m2": 12.9, "asymmetry": 0.48}, "F2": {"Vzz_1e21_V_per_m2": 19.9, "asymmetry": 0.49}, "F3": {"Vzz_1e21_V_per_m2": -7.23, "asymmetry": 0.21}, "F4": {"Vzz_1e21_V_per_m2": 26.0, "asymmetry": 0.23}}}, "structure": {"cell": {"a": 4.153, "b": 5.193, "c": 6.357, "alpha": 80.45, "beta": 67.91, "gamma": 82.72}, "sites": [["Cu", "1a", 0, 0, 0], ["Zn", "2i", 0.157, 0.5391, 0.7026], ["F", "2i", 0.2105, 0.6533, 0.0269], ["F", "2i", -0.0215, 0.9072, 0.7414], ["F", "2i", 0.319, 0.4128, 0.4058], ["F", "2i", 0.3775, 0.1563, 0.8224]], "relaxed_in": "r²SCAN+rVV10", "starting_structure": "a calculated one from the Alexandria database"}, "ground_state": {"method": "r²SCAN+rVV10", "program": "dft", "energy_above_hull_meV_per_atom": 114, "magnetic_order": "antiferromagnetic"}, "notes_on_the_results": {"notes": ["By Löwdin's projections, Cu's d orbitals hold 8.74 electrons, and dxy + dx²−y² − (dxz + dyz)/2 − dz² is −0.26, with z along the axis of Vzz. These counts move charge from anions to cations, so they compare only between sites with like neighbours, and to about 0.03 electron. A positive imbalance makes Vzz more positive, but uneven p orbitals, which aren't counted, often outweigh it.", "Where the asymmetry is near 1, Vzz's sign and axis say little.", "The remaining notes are on the crystal's structure and ground state.", "The crystal's relaxation moved far from the starting structure.", "The crystal's strongest bonds, judged by their lengths, formed layers before its relaxation, and now form a three-dimensional network."]}, "run_times": {"this_property": ["r²SCAN+rVV10 single point with electric field gradients (22 atoms, 180 k-points, spin-polarised): 33 s on 16 vCPUs (AMD EPYC).", "r²SCAN+rVV10 single point (22 atoms, 180 k-points, spin-polarised): 46 s on 16 vCPUs (AMD EPYC).", "Together these used 21 vCPU-minutes."]}}